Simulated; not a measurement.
{"formula": "Sr2PdScO6", "space_group": "P2_1/c", "property": "electric field gradients and quadrupole couplings", "method": {"name": "r²SCAN", "program": "dft", "known_error": "In our tests on 74 crystals, none a known magnet or with a U, 83 quadrupole couplings lay typically 10% from the measured ones, but small ones can be far off, and in four salts with nearly degenerate d orbitals Fe's Mössbauer splittings were mostly 1.6 to 3 times too large."}, "notes": ["The gradients are for atoms at rest. Vzz is the tensor's principal value of largest size. A coupling is the size of eQVzz/h, for the isotope's tabulated quadrupole moment Q (Stone, IAEA, INDC(NDS)-0833, 2021). A site's number counts its element's sites in the structure's order.", "The gradients are those of the magnetic state, whose order, uneven filling of the orbitals or slight distortion can give a site a gradient or an asymmetry that the structure's symmetry forbids. Where it makes a site's atoms differ, the largest is given. An NQR line leaves out the hyperfine field of that order, which would split it.", "The remaining notes are on the crystal's structure and ground state.", "Without a U, r²SCAN can turn an insulating oxide or halide with moments into a metal.", "r²SCAN can give a metal moments that are too large, or that the real one lacks, and can choose the wrong order."], "caution": "Some of these results are doubtful; see the notes after them.", "structure": {"cell": {"a": 5.65, "b": 5.626, "c": 9.758, "beta": 125.28}, "sites": [["Sr", "4e", 0.2469, 0.0176, 0.7497], ["Pd", "2a", 0, 0, 0], ["Sc", "2d", 0.5, 0, 0.5], ["O", "4e", 0.1932, 0.2314, 0.4741], ["O", "4e", 0.2412, 0.7203, 0.4738], ["O", "4e", 0.294, 0.0049, 0.2439]], "relaxed_in": "r²SCAN", "starting_structure": "a calculated one from the Alexandria database"}, "values": {"sites": {"Sr": {"Vzz_1e21_V_per_m2": -3.37, "asymmetry": 0.8, "isotope": "87Sr", "quadrupole_coupling_size_MHz": 24.8, "highest_NQR_line_MHz": 3.91}, "Pd": {"Vzz_1e21_V_per_m2": null}, "Sc": {"Vzz_1e21_V_per_m2": 0.23, "asymmetry": 0.45, "Vzz_axis": "at 43° to its shortest bond (to O)", "isotope": "45Sc", "quadrupole_coupling_size_MHz": 1.21, "highest_NQR_line_MHz": 0.253}, "O1": {"Vzz_1e21_V_per_m2": 10.7, "asymmetry": 0.15, "isotope": "17O", "quadrupole_coupling_size_MHz": 6.63, "highest_NQR_line_MHz": 1.98}, "O2": {"Vzz_1e21_V_per_m2": 10.7, "asymmetry": 0.09, "isotope": "17O", "quadrupole_coupling_size_MHz": 6.61, "highest_NQR_line_MHz": 1.98}, "O3": {"Vzz_1e21_V_per_m2": 10.7, "asymmetry": 0.15, "isotope": "17O", "quadrupole_coupling_size_MHz": 6.62, "highest_NQR_line_MHz": 1.98}}}, "ground_state": {"method": "r²SCAN", "program": "dft", "energy_above_hull_meV_per_atom": 7, "magnetic_order": "ferromagnetic"}, "notes_on_the_results": {"notes": ["In 10²¹ V/m², Vzz comes out as −0.98 (asymmetry 0.99) at Pd. That isn't given as a value, since it's what is left of large parts that cancel, on which our codes have disagreed.", "At Sr, O1, O2 and O3, a coarser mesh of k-points may change the gradient by up to a quarter, or by 0.04 × 10²¹ V/m² where it is small.", "Where the asymmetry is near 1, Vzz's sign and axis say little."]}, "run_times": {"this_property": ["r²SCAN single point with electric field gradients, 2 runs (20 atoms, spin-polarised): 51 s (350 k-points) and 90 s (720 k-points) on 16 vCPUs (AMD EPYC)."]}}